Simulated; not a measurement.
{"formula": "Mg6MnS8", "space_group": "Fm-3m", "property": "surface energy and band edges", "of": {"face": "(3 1 1)", "terminations": ["S, with 3 Mg at 0.61 Å beneath it as cut", "3 S, with Mg3Mn at 0.74 Å beneath it as cut"]}, "method": {"name": "r²SCAN on a slab", "program": "dft"}, "notes": ["The cut parts a slightly buckled plane of atoms, and a face that ends in the whole plane can have very different values.", "The cut breaks 17.0 Mg–S (2.58 to 2.59 Å) and 1.1 Mn–S (2.40 Å) bonds per nm², for the two new faces together.", "The slab's two sides differ, so its energy and stress are their means, and any pair of numbers is in the order of the terminations.", "The slab is bare and stoichiometric. A learned potential (PET-OMat) chose its cut.", "The remaining notes are on the crystal's structure and ground state.", "r²SCAN can choose the wrong magnetic order, or give one to a crystal that really has none."], "caution": "Some of these results are doubtful; see the notes after them.", "structure": {"cell": {"a": 10.321}, "sites": [["Mg", "24d", 0, 0.25, 0.25], ["Mn", "4a", 0, 0, 0], ["S", "8c", 0.25, 0.25, 0.25], ["S", "24e", 0.2322, 0, 0]], "relaxed_in": "r²SCAN", "starting_structure": "a calculated one, made by putting other elements into a structure from the Materials Project or the Crystallography Open Database and relaxing it with the learned potential PET-OMat", "slab": {"atoms": 180, "thickness_A": 18.7, "surface_cell": {"a": 12.64, "b": 14.6, "gamma": 106.8}}}, "values": {"mean_surface_energy_J_per_m2": null, "ionisation_energy_eV": null, "electron_affinity_eV": null}, "ground_state": {"method": "r²SCAN", "program": "dft", "energy_above_hull_meV_per_atom": 14, "magnetic_order": "antiferromagnetic"}, "notes_on_the_results": {"notes": ["As cut, the slab has an electric field inside, from a polar cut or from charge that passes between its sides, and it wasn't relaxed. Another termination of this face needn't have one. Such a field tilts a slab's levels, and makes its energy depend on its thickness. So its figures are unreliable, and none is given as a value.", "The remaining notes are on the crystal's structure and ground state.", "Without a U, the gap in r²SCAN of a compound with moments on an open d shell can be several times too narrow."], "on_the_method": {"known_error": "None applies, since it gives no value."}}, "run_times": {"this_property": ["The learned potential PET-OMat, first guess at the structure, which DFT may not use (30 atoms): 9 s on 4 vCPUs (AMD EPYC).", "The learned potential PET-OMat, screening and relaxations of candidate slabs, 5 runs: from 10 s (at most 96 atoms) to 4.6 min (at most 200 atoms, 2 faces) on 16 vCPUs, summing to 9.7 min.", "r²SCAN single point, 15 runs (spin-polarised): from 14 s (30 atoms, 4×4×4 k-mesh) to 8.4 min (180 atoms, 6 k-points, cell with vacuum) on 16 vCPUs (AMD EPYC), summing to 37 min.", "r²SCAN single point (30 atoms, 9 k-points, spin-polarised, cell with vacuum): 31 s on 4 vCPUs (AMD EPYC).", "r²SCAN single point, 2 runs (180 atoms, 20 k-points, spin-polarised, cell with vacuum): 14 min each on 32 vCPUs (Intel Xeon).", "r²SCAN relaxation in a fixed cell, 6 runs (spin-polarised, cell with vacuum): from 21 s (30 atoms, 16 k-points, 4 steps) to 7.9 min (180 atoms, 4 k-points, 6 steps) on 16 vCPUs (AMD EPYC), summing to 17 min.", "r²SCAN single point with band energies, 4 runs (spin-polarised): from 11 s (30 atoms, 32 k-points, bands at 1 k-point) to 14 min (180 atoms, 6 k-points, bands at 14 k-points, cell with vacuum) on 16 vCPUs (AMD EPYC), summing to 18 min.", "r²SCAN single point with band energies (30 atoms, 18 k-points, bands at 1 k-point, spin-polarised): 20 s on 4 vCPUs (AMD EPYC).", "HSE06 single point with band energies (30 atoms, 18 k-points, bands at 1 k-point, spin-polarised): 28 s on 16 vCPUs (AMD EPYC).", "HSE06 single point with band energies (30 atoms, 18 k-points, bands at 1 k-point, spin-polarised): 26 s on 32 vCPUs (AMD EPYC).", "PBEsol+U single point, 6 runs (30 atoms, 4 k-points, spin-polarised): 12 to 20 s each on 4 vCPUs (AMD EPYC), summing to 93 s.", "PBEsol+U search for the lowest filling of the orbitals (30 atoms, 4 k-points, spin-polarised, light settings): 8 s on 4 vCPUs (AMD EPYC).", "HSE06 single point, 3 runs (spin-polarised, cell with vacuum): from 1.8 min (30 atoms, 9 k-points) to 24 min (120 atoms, 4 k-points) on 16 vCPUs (AMD EPYC), summing to 33 min.", "Together these used 46 vCPU-hours.", "These runs were for 4 cuts of its faces together."]}}